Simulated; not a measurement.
{"formula": "K5AuAs2", "space_group": "P6_3/mmc", "property": "refractive index and optical absorption", "method": {"name": "r²SCAN+rVV10 by independent particles, moved to HSE06's gap, without excitons, local fields, phonons or spin–orbit coupling", "program": "dft", "known_error": "In our tests on 54 crystals with direct gaps over 1.2 eV, it missed the refractive index measured below the gap by 3% on average, while Abbe numbers were about a quarter too high, and absorption near the edge was often only half the measured."}, "notes": ["If p, d or f levels of Au form a band edge, spin–orbit coupling mixes them, which can brighten a weak or forbidden transition, though not one that parity forbids.", "The onsets share the error of HSE06's gap. In our tests on 150 semiconductors to which it gave 1 to 4 eV, HSE06 missed the measured gap by 0.3 eV on average, and was up to about 1 eV too narrow in ionic ones."], "caution": "Some of these results are doubtful; see the notes after them.", "structure": {"cell": {"a": 5.676, "c": 19.194}, "sites": [["K", "2c", "1/3", "2/3", 0.25], ["K", "4e", 0, 0, 0.1484], ["K", "4f", "1/3", "2/3", 0.0494], ["Au", "2d", "1/3", "2/3", 0.75], ["As", "4f", "1/3", "2/3", 0.6207]], "relaxed_in": "r²SCAN+rVV10", "starting_structure": "a measured one from the Crystallography Open Database"}, "values": {"refractive_index_at_long_wavelengths": 2.47, "electronic_permittivity": 6.1, "refractive_index_at_589_nm": 3.36, "refractive_index_at_589_nm_by_polarisation": {"across c": 2.62, "along c": 4.5}, "birefringence_at_long_wavelengths": 0.676, "birefringence_at_589_nm": 1.88, "abbe_number": null, "onset_of_direct_absorption_at_1_per_μm_eV": 1.58, "onset_above_band_gap_eV": 0.52, "onset_of_direct_absorption_at_10_per_μm_eV": 2.18, "direct_absorption_at_589_nm_per_μm": 7.1, "efficiency_of_an_ideal_solar_cell_0.5_μm_thick_by_direct_absorption_percent": 20.7}, "ground_state": {"method": "r²SCAN+rVV10", "program": "dft", "energy_above_hull_meV_per_atom": 0, "magnetic_order": "none"}, "notes_on_the_results": {"notes": ["Every transition is moved up by 0.32 eV, which makes the least direct gap 1.10 eV, as in HSE06. The band gap in HSE06 is 1.06 eV, and without phonons nothing is absorbed between the two.", "The transition across r²SCAN+rVV10's least direct gap, at Γ, is forbidden or nearly so: its Kane energy 2|p|²/m is under 0.01 eV. The first transition at that point whose mean Kane energy is 1 eV or more lies 0.85 eV higher.", "Direct absorption that is under 1 per μm, but can still matter in a thick piece, begins at the least direct gap of 1.10 eV.", "The polarisations' onsets lie close together: their spread, from where one reaches 1 per μm to where all do, is 0.08 eV.", "Up to 8 eV, the mean ε₂, smoothed, has peaks of 8.2 at 2.7 eV and 7.3 at 4.3 eV.", "Light of 589 nm lies above the direct gap, so the index there is the real part of a complex one, which we haven't tested and which can change fast with the wavelength. The mean index doesn't rise from 656 nm to 486, where it is 3.05 and 3.03, so it has no Abbe number.", "Sunlight (AM1.5G) offers 45.2 mA/cm² above the band gap of 1.06 eV, of which a film 500 nm thick on a mirror, with no reflection at its front, absorbs 29.7. With only the radiative loss of a perfect absorber with that gap, a film's efficiency would be 20.7%.", "Spin–orbit coupling, which is left out, narrows the least direct gap by 0.10 eV, and may move the onsets by as much.", "The remaining notes are on the crystal's structure and ground state.", "At its size, the gap in r²SCAN+rVV10 is typically 20 to 40% too narrow, by our tests, and can be under half the real one."]}, "run_times": {"this_property": ["HSE06 single point with band energies (16 atoms, 50 k-points, bands at 5 k-points): 36 s on 32 vCPUs (AMD EPYC).", "r²SCAN+rVV10 single point with independent-particle optics, 2 runs (16 atoms, 72 k-points): 51 s (1 k-point for the optics, 27 empty bands) and 17 min (92 empty bands) on 4 vCPUs (AMD EPYC).", "Together these used 89 vCPU-minutes."]}}